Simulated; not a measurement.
{"formula": "Sc4RuIn", "space_group": "C2/c", "property": "Mössbauer parameters", "of": {"nucleus": "99Ru"}, "method": {"name": "r²SCAN", "program": "dft", "known_error": "In our tests its isomer shifts missed 11 measured ones by 0.06 mm/s on average, of a range of 1.9."}, "notes": ["The parameters are for atoms at rest. Velocities are for the γ ray of 89.4 keV. The coupling is eQVzz, for the excited level's tabulated quadrupole moment Q of +231 mb (Stone, IAEA, INDC(NDS)-0833, 2021).", "The hyperfine field rests on the calculated magnetic order, leaves out its orbital and dipolar parts, which can be as large, and isn't given as a value. In our tests on two oxides, with parallel spins, it was 0.9 and 2.9 times the measured one.", "The isomer shift is against Ru metal, from the density at the nucleus by a straight line that is fitted to the measured shifts of 11 sites. Four of those are complex ions, which we calculated in salts of our own choice. We haven't compared this nucleus's calculated couplings with measured ones.", "Spin–orbit coupling is left out, which can move the gradients at and beside In. In our tests it moved some heavy elements' by next to nothing, and Bi's in Bi₂Se₃ by over half.", "The gradients are those of the magnetic state, whose order, uneven filling of the orbitals or slight distortion can give a site a gradient or an asymmetry that the structure's symmetry forbids.", "Where the asymmetry is near 1, the signs and Vzz's axis say little."], "caution": "The crystal's structure or ground state is in some doubt; see the notes after the results.", "values": {"sites": {"Ru": {"isomer_shift_mm_per_s": 0.3, "quadrupole_coupling_mm_per_s": 1.03, "Vzz_1e21_V_per_m2": 13.3, "asymmetry": 0.88, "Vzz_axis": "along b", "contact_hyperfine_field_T": null}}}, "structure": {"cell": {"a": 8.222, "b": 12.165, "c": 5.779, "beta": 108.02}, "sites": [["Sc", "8f", 0.108, 0.1666, 0.0508], ["Sc", "8f", 0.22, 0.4225, 0.3806], ["Ru", "4e", 0, 0.0014, 0.25], ["In", "4e", 0, 0.6287, 0.25]], "relaxed_in": "r²SCAN", "starting_structure": "a guess, made by putting other elements into a known structure and scaling its cell"}, "ground_state": {"method": "r²SCAN", "program": "dft", "energy_above_hull_meV_per_atom": 80, "magnetic_order": "ferromagnetic", "kind_of_order_is_decided_in_this_method": false}, "notes_on_the_results": {"notes": ["At Ru the calculation gives a contact hyperfine field of −2.8 T, counted as positive along the crystal's net spin moment.", "By Löwdin's projections, Ru's d orbitals hold 7.56 electrons, and dxy + dx²−y² − (dxz + dyz)/2 − dz² is −0.04, with z along the axis of Vzz. These counts move charge from anions to cations, so they compare only between sites with like neighbours, and to about 0.03 electron. A positive imbalance makes Vzz more positive, but uneven p orbitals, which aren't counted, often outweigh it.", "The remaining notes are on the crystal's structure and ground state.", "The magnetic order is undecided, since the lowest states are too close to rank with confidence. DFT often gives a metal weak moments that the real one lacks, so this one's may not be real."]}, "run_times": {"this_property": ["r²SCAN single point with electric field gradients, 2 runs (12 atoms, spin-polarised): 31 s (360 k-points) and 2.6 min (768 k-points) on 16 vCPUs.", "r²SCAN single point (12 atoms, 360 k-points, spin-polarised): 2.3 min on 16 vCPUs (Intel Xeon).", "Together these used 86 vCPU-minutes."]}}